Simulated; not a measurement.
{"formula": "YNi2Zn", "space_group": "P6_3/mmc", "property": "plasma frequency and Fermi velocity", "method": {"name": "r²SCAN", "program": "The DFT code and BoltzTraP2 26.3.1", "known_error": "In our tests on 28 metals, its plasma frequencies missed the measured ones by 13% in the median and were mostly too high, most of all in the magnets Fe and FeSn, at 1.7 and 2.6 times the measured."}, "notes": ["BoltzTraP2 interpolated the bands from 150 irreducible k-points. The sums over the Fermi surface are at 300 K, without spin–orbit coupling. The plasma frequency is Drude's, unscreened. All electrons are taken to have one mean free path λ, which isn't calculated. Correlations that make electrons heavier are left out."], "structure": {"cell": {"a": 4.105, "c": 8.859}, "sites": [["Y", "2c", "1/3", "2/3", 0.25], ["Ni", "4f", "1/3", "2/3", 0.5583], ["Zn", "2a", 0, 0, 0]], "relaxed_in": "r²SCAN", "starting_structure": "a calculated one from the Alexandria database"}, "values": {"plasma_frequency_eV": 4.46, "rms_fermi_velocity_1e5_m_per_s": 4.77, "resistivity_times_mean_free_path_1e-16_ohm_m2": 12.3, "lowest_plasma_frequency_eV": 3.83, "highest_plasma_frequency_eV": 4.75, "resistivity_times_mean_free_path_along_best_axis_1e-16_ohm_m2": 11.3, "resistivity_times_mean_free_path_along_worst_axis_1e-16_ohm_m2": 14.8}, "ground_state": {"method": "r²SCAN", "program": "dft", "energy_above_hull_meV_per_atom": 36, "magnetic_order": "none"}, "notes_on_the_results": {"notes": ["The plasma frequency is 4.75 eV in the ab plane and 3.83 along c, with a root mean square of 4.46. On their own k-mesh, these sums have 0.54 states per eV and atom at the Fermi level.", "The resistivity times λ is 11.3 × 10⁻¹⁶ Ω m² in the ab plane and 14.8 along c, with a harmonic mean of 12.3."]}, "run_times": {"this_property": ["r²SCAN single point with band energies, 2 runs (8 atoms, 500 k-points): 14 s (bands at 64 k-points) and 20 s (bands at 150 k-points) on 4 vCPUs (Intel Xeon).", "r²SCAN single point with band energies (8 atoms, 500 k-points, bands at 320 k-points): 14 s on 16 vCPUs (Intel Xeon).", "BoltzTraP2, band interpolation and Boltzmann transport, 2 runs (8 atoms, 6 bands): 5 s (64 irreducible k-points) and 5 s (150 irreducible k-points) on 4 vCPUs (Intel Xeon).", "Together these used 6.7 vCPU-minutes."]}}